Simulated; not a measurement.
{"formula": "Ti2NiRuSb2", "space_group": "I-42d", "property": "band gap", "method": {"name": "HSE06, without phonons or spin–orbit coupling, but for the values that name the coupling", "program": "dft", "known_error": "In our tests on eight compounds of Cr, Fe, Co or Ni without moments, HSE06's gap was always wider than the measured one, by 0.5 to 2.3 eV, about as much as it lay above plain r²SCAN's."}, "notes": ["In our tests on eight semiconductors of Ru or Ir, HSE06's gaps were 0.3 eV wider than measured on average, and r²SCAN's were the nearer in six.", "HSE06's band edges were sought on its k-mesh, at points where the ground state's bands lie at or near their edges, and where its own levels pointed to a narrower gap. So a place that symmetry doesn't fix is usually taken from those bands, and is only rough.", "The change that spin–orbit coupling makes to the gap is from HSE06 made self-consistent with it.", "Coordinates of k are in the reciprocal axes of the conventional cell."], "structure": {"cell": {"a": 6.019, "c": 12.003}, "sites": [["Ti", "8d", 0.2546, 0.25, 0.125], ["Ni", "4a", 0, 0, 0], ["Ru", "4b", 0, 0, 0.5], ["Sb", "8d", 0.7622, 0.25, 0.125]], "relaxed_in": "r²SCAN", "starting_structure": "a calculated one from the Open Quantum Materials Database"}, "values": {"band_gap_eV": 0.76, "gap_type": "indirect", "valence_top_at": "Γ", "conduction_bottom_at": "near k = (0, 0, 0.74)", "least_direct_gap_eV": 0.96, "least_direct_gap_at": "Γ", "band_gap_with_spin_orbit_eV": 0.75, "least_direct_gap_with_spin_orbit_eV": 0.94}, "ground_state": {"method": "r²SCAN", "program": "dft", "energy_above_hull_meV_per_atom": 0, "band_gap_eV": 0.48, "band_gap_with_spin_orbit_eV": 0.47, "magnetic_order": "none"}, "run_times": {"this_property": ["HSE06 single point with band energies, 2 runs (12 atoms): 27 s (16 k-points, bands at 1 k-point) and 82 s (75 k-points, bands at 6 k-points) on 16 vCPUs (AMD EPYC).", "HSE06+SOC single point with band energies (12 atoms, 16 k-points, bands at 1 k-point): 3.3 min on 16 vCPUs (AMD EPYC).", "Together these used 82 vCPU-minutes."]}}